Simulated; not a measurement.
{"formula": "CaO", "space_group": "Fm-3m", "property": "relaxed structure and ground state", "method": {"name": "optB88-vdW", "program": "VASP 6.6.1", "in_general": "The crystal is relaxed with density functional theory in VASP, a plane-wave PAW code, using optB88-vdW, a nonlocal van der Waals functional, with spin. DFT starts from a learned potential's guess (PET-MAD or PET-OMat) where that lies near the starting structure, and from the starting structure too where the guess goes far. A few collinear magnetic orders are tried wherever a moment survives, and the relaxation keeps the starting symmetry unless such an order lowers it. All this is at 0 K, for perfectly ordered crystals, without zero-point energy, spin–orbit coupling or a Hubbard U. VASP gives the energies, forces and stresses, and our own optimiser moves the atoms and the cell, with the stress corrected for the finite cutoff."}, "structure": {"cell": {"a": 4.795}, "sites": [["Ca", "4a", 0, 0, 0], ["O", "4b", 0.5, 0.5, 0.5]], "relaxed_in": "optB88-vdW", "starting_structure": "a measured one from the Crystallography Open Database", "before_relaxation": {"space_group": "Fm-3m", "cell": {"a": 4.811}, "sites": [["Ca", "4a", 0, 0, 0], ["O", "4b", 0.5, 0.5, 0.5]]}}, "values": {"volume_Å3_per_atom": 13.78, "density_g_per_cm3": 3.38, "formation_energy_eV_per_atom": -3.313, "band_gap_eV": 3.69, "least_direct_gap_eV": 4.06, "magnetic_order": "none"}, "measured": ["Measured at 300 K: a = 4.811 Å (Fiquet et al., Physics and Chemistry of Minerals, 1999; COD 9006712). The relaxed volume is 1.0% smaller."], "notes_on_the_results": {"notes": ["Relaxed CaO: space group Fm-3m, 2 atoms in the primitive cell, 13.78 Å³ per atom, 3.38 g/cm³", "Neighbours: Ca has 6 O at 2.40 Å [CaO₆ octahedron]. O has 6 Ca at 2.40 Å. The shortest Ca–Ca distance is 3.39 Å.", "Formation energy: −3.313 eV per atom, from fcc Ca (space group Fm-3m) and O₂ molecules.", "Magnetism: no moments survive from a start with parallel spins.", "Band gap (optB88-vdW): 3.69 eV, indirect, from Γ to X. The least direct gap is 4.06 eV, at X."]}, "run_times": {"this_calculation": ["VASP, optB88-vdW single point, 2 runs (2 atoms): 10 s (6×6×6 k-mesh, spin-polarised, light settings) and 11 s (9×9×9 k-mesh) on 16 vCPUs (AMD EPYC).", "The learned potential PET-OMat, finite-difference Hessian to precondition DFT's relaxation (2 atoms): 11 s on 4 vCPUs (AMD EPYC).", "VASP, optB88-vdW relaxation (2 atoms, 6×6×6 k-mesh, 3 steps): 14 s on 16 vCPUs (AMD EPYC).", "VASP, optB88-vdW single point with band energies (2 atoms, 7×7×7 k-mesh, bands at 78 k-points): 15 s on 16 vCPUs (AMD EPYC).", "Together these used 14 vCPU-minutes."]}}